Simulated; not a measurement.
{"material": "amorphous SiO₂/largely crystalline HfO₂ with an oxide layer of 75% P and 25% Sr", "family": "dipole layers between amorphous silica and largely crystalline hafnia", "design": {"dopant": "Sr", "codopant": "P", "share": 75}, "added_cations_1e14_per_cm2": {"P": 5.44, "Sr": 1.81}, "method": "Learned potentials made this structure. NEP89 quenched the two films, and PET-MAD relaxed them, and then, with every mass set to 25 u, melted the middle of the stack at 5000 K, held it at 3200 K for 4.5 ps, cooled it to 1400 K in 9 ps and then to 100 K, and relaxed it. r²SCAN at 500 eV (PAW, Γ point, dipole correction) then relaxed it for up to 12 steps, towards 0.12 eV/Å. Atoms tagged 0 stayed where the potentials put them, and those tagged 2 moved as one body. The undoped stacks' and crystalline oxides' values were calculated beforehand in the DFT code, with the same PAW files. A threshold shift is the vacuum step of a blank, which is the same stack with a layer of HfO₂, less this stack's. In trials with P alone, no chain of bonds joined the silica to the hafnia in 3 of 16 cells. The shift of such a cell is that of two separate faces with the oxide between them, and not of a bonded gate stack.", "check_against_measurements": "This method missed its check: for six elements, differences between mean shifts were 0.32 V off, where 0.25 was allowed and predicting no change gives 0.44. That supports a large change's direction, and not its size. The other quantities are unchecked. No measured shift was compared for P. Measured with Sr alone, in other stacks: the most negative of five caps of unknown dose (Kirsch et al., Applied Physics Letters, 2008), whose shifts were 0.25 to 0.6 V in size (Sivasubramani et al., VLSI Symposium 2007).", "limits": "There is no silicon channel, gate metal or fixed charge, and the layer was put at the interface by hand. The potentials have no explicit long-range electrostatics. PET-MAD's energies favour large dipoles more than r²SCAN's do, so it probably exaggerates differences between layers. The slab's free faces can set its gap. The melt's height is fixed by an assumed volume for each oxide, which the added thickness mostly repeats.", "note": "This is one small glass. Its step scatters from glass to glass by 0.6 to 1.2 V, depending on the layer, so only the mean of many is a prediction. A state's shares are as the DFT code divides it among the atoms, and another division would give other shares.", "zero_of_the_shifts": "The blank only adds HfO₂ to HfO₂, which should shift nothing, yet its vacuum step lies 0.26 ± 0.05 V from that of the stack with no layer, for an unknown cause. So the zero of these shifts is unsure by about that much, and those from the blank were mostly more negative than the measured ones.", "threshold_shift_of_all_cells_V": {"mean": -0.526, "standard_error": 0.096, "cells": 126, "mean_from_the_stack_with_no_layer": -0.262}, "r2SCAN": {"vacuum_step_hafnia_less_silica_eV": -1.289, "slab_gap_eV": 3.563, "highest_filled_state_shares": {"O": 0.95, "Si": 0.0, "Hf": 0.01, "P": 0.04, "Sr": 0.0}, "lowest_empty_state_shares": {"O": 0.41, "Si": 0.0, "Hf": 0.59, "P": 0.0, "Sr": 0.0}, "threshold_shift_V": -0.001, "largest_force_left_eV_per_angstrom": 0.081, "dopants": {"P": {"effective_coordination_number": 3.85, "oxygen_bond_angstrom": 1.538, "share_of_its_oxygens_on_Si": 0.0, "share_of_its_oxygens_on_Hf": 0.59}, "Sr": {"effective_coordination_number": 5.49, "oxygen_bond_angstrom": 2.527, "share_of_its_oxygens_on_Si": 0.09, "share_of_its_oxygens_on_Hf": 0.36}}, "Si_O_Si_bridges": 48, "oxygens_on_one_Si": 0, "O_O_bonds": 0}, "structure_from_the_learned_potentials": {"cell_angstrom": [10.5, 10.5, 30.0], "elements": "O O O Si O Si Si Si Si O O O Si O O Si O O Si O Si O O Si O Si O Si O Si O O O O O Si O O Si O Si O O O O O O Si O O O O O O O Si O Si Si Si Si O Si O O O O O Si O O O O Hf O Hf Hf O O O O O O O O O Hf Hf O O O Hf O Hf O O O O Hf O Hf O O O Hf O Hf Hf O O O O Hf Hf Hf O Hf Hf O Hf O O O Hf Hf Hf O O O Hf O Hf O O O O O O O O Hf O O O P O Sr O O O O O O P O P O O O P O Sr O O P P O O O", "tags": "1010011110010111110000110000100011111101010100100001000111101011010101002212212212222111212111222221221121112122122111121111221212211121211112221111111111111111111111111", "positions_angstrom": [[2.905, 5.308, 10.123], [8.64, 5.703, 7.526], [2.182, 9.784, 9.158], [5.654, 4.928, 6.716], [6.681, 10.021, 8.825], [5.959, 0.935, 9.09], [0.619, 4.156, 11.832], [2.539, 6.32, 11.352], [1.635, 4.822, 9.202], [6.353, 4.644, 8.162], [8.553, 8.902, 7.408], [1.107, 2.704, 12.255], [1.719, 0.686, 8.507], [8.219, 1.001, 11.983], [8.051, 6.221, 11.888], [9.205, 10.329, 11.411], [4.625, 0.63, 9.968], [0.235, 0.232, 11.772], [2.967, 1.622, 5.938], [2.766, 3.223, 5.627], [8.082, 9.222, 8.905], [2.188, 3.916, 7.996], [7.9, 7.834, 9.738], [1.376, 1.343, 11.423], [8.873, 7.211, 5.379], [7.969, 4.474, 8.373], [9.904, 9.843, 5.367], [2.728, 4.519, 6.58], [9.624, 4.346, 12.328], [0.227, 0.651, 5.908], [0.451, 7.987, 6.748], [4.494, 1.259, 5.444], [7.199, 3.538, 12.03], [9.094, 10.162, 9.782], [8.355, 4.529, 9.917], [2.766, 8.315, 9.372], [1.363, 1.589, 9.8], [6.234, 7.912, 11.768], [8.563, 2.838, 5.985], [2.876, 1.019, 11.863], [8.208, 5.837, 5.955], [6.861, 1.935, 9.988], [2.876, 1.287, 7.532], [5.568, 1.45, 12.242], [8.455, 3.114, 7.598], [5.592, 3.574, 5.851], [0.545, 8.995, 17.235], [9.53, 8.482, 6.194], [0.432, 0.506, 7.523], [6.58, 5.996, 5.908], [1.726, 0.815, 5.246], [1.873, 7.607, 10.58], [4.114, 5.325, 6.842], [0.811, 6.047, 8.534], [7.326, 1.817, 5.569], [7.769, 7.712, 11.358], [4.374, 9.56, 12.205], [4.371, 0.56, 11.591], [4.688, 8.143, 11.528], [1.43, 6.865, 7.282], [6.972, 1.986, 11.616], [1.761, 5.754, 6.131], [8.26, 4.66, 11.532], [0.595, 4.166, 10.214], [8.563, 4.352, 5.299], [3.804, 6.91, 12.18], [5.712, 1.647, 7.683], [4.287, 8.222, 9.943], [5.797, 2.002, 6.112], [8.719, 8.873, 12.002], [2.737, 7.598, 7.913], [9.898, 2.016, 5.604], [8.183, 3.05, 22.941], [9.657, 10.049, 24.326], [4.758, 8.535, 20.485], [9.658, 3.049, 24.326], [1.819, 8.299, 23.222], [1.981, 8.581, 21.113], [0.452, 4.797, 24.693], [2.932, 6.549, 22.938], [9.356, 2.471, 16.663], [5.653, 6.551, 22.744], [8.511, 1.3, 24.754], [3.26, 4.799, 24.752], [8.181, 6.552, 22.942], [2.275, 0.621, 14.8], [3.658, 3.004, 20.709], [1.05, 8.445, 19.303], [0.452, 8.3, 24.696], [1.647, 6.61, 18.975], [5.652, 10.049, 22.745], [3.474, 9.962, 20.801], [2.386, 4.574, 21.094], [8.74, 6.514, 20.87], [0.406, 3.048, 22.738], [5.7, 1.299, 24.701], [2.934, 3.049, 22.937], [8.512, 8.301, 24.754], [4.406, 3.048, 24.328], [2.294, 1.323, 21.05], [7.07, 1.3, 23.23], [3.259, 1.3, 24.751], [8.406, 4.763, 17.346], [10.376, 10.489, 19.638], [7.071, 4.8, 23.228], [5.289, 8.682, 17.597], [1.237, 4.708, 19.383], [8.789, 9.951, 20.69], [0.403, 10.048, 22.739], [5.353, 3.526, 19.666], [0.404, 6.55, 22.739], [8.513, 4.802, 24.753], [6.265, 8.214, 19.402], [7.068, 8.301, 23.231], [1.822, 4.798, 23.222], [0.083, 2.71, 19.821], [8.441, 6.202, 15.79], [1.318, 1.337, 19.05], [7.588, 4.764, 21.164], [4.403, 10.049, 24.329], [9.814, 8.119, 20.272], [5.786, 1.435, 17.483], [10.019, 5.06, 20.42], [6.664, 4.73, 18.619], [1.82, 1.3, 23.222], [9.657, 6.55, 24.325], [7.494, 8.306, 21.168], [5.701, 4.799, 24.698], [1.619, 1.324, 17.079], [4.404, 6.548, 24.328], [5.656, 3.048, 22.744], [6.414, 1.534, 19.356], [7.52, 6.542, 19.289], [7.281, 10.06, 19.295], [3.259, 8.299, 24.75], [2.507, 9.999, 19.012], [0.452, 1.3, 24.693], [4.79, 1.103, 20.427], [9.88, 6.83, 17.233], [7.898, 1.34, 21.084], [8.955, 3.211, 20.802], [2.931, 10.05, 22.938], [8.18, 10.05, 22.942], [5.7, 8.299, 24.703], [5.879, 4.133, 15.333], [7.144, 4.816, 14.834], [3.021, 9.295, 16.148], [0.43, 4.268, 17.574], [5.763, 4.316, 16.877], [5.242, 6.421, 18.39], [5.103, 0.148, 15.406], [4.122, 7.002, 16.111], [9.84, 4.752, 15.419], [5.192, 1.468, 16.049], [6.684, 6.997, 16.44], [2.222, 1.794, 15.72], [1.696, 3.086, 15.224], [3.78, 2.148, 16.219], [1.583, 5.421, 12.359], [5.273, 7.226, 17.034], [2.589, 3.046, 19.049], [2.426, 5.312, 15.081], [9.437, 7.976, 15.235], [7.795, 3.034, 19.167], [9.682, 3.897, 16.732], [0.085, 7.843, 16.296], [4.641, 4.502, 14.605], [1.354, 7.418, 15.562], [6.065, 2.514, 15.227]]}, "structure_after_r2SCAN": {"cell_angstrom": [10.5, 10.5, 30.0], "elements": "O O O Si O Si Si Si Si O O O Si O O Si O O Si O Si O O Si O Si O Si O Si O O O O O Si O O Si O Si O O O O O O Si O O O O O O O Si O Si Si Si Si O Si O O O O O Si O O O O Hf O Hf Hf O O O O O O O O O Hf Hf O O O Hf O Hf O O O O Hf O Hf O O O Hf O Hf Hf O O O O Hf Hf Hf O Hf Hf O Hf O O O Hf Hf Hf O O O Hf O Hf O O O O O O O O Hf O O O P O Sr O O O O O O P O P O O O P O Sr O O P P O O O", "tags": "1010011110010111110000110000100011111101010100100001000111101011010101002212212212222111212111222221221121112122122111121111221212211121211112221111111111111111111111111", "positions_angstrom": [[2.962, 5.349, 10.067], [8.64, 5.703, 7.526], [2.19, 9.791, 9.16], [5.654, 4.928, 6.716], [6.681, 10.021, 8.825], [5.965, 0.939, 9.094], [0.659, 4.207, 11.858], [2.604, 6.332, 11.315], [1.663, 4.837, 9.197], [6.353, 4.644, 8.162], [8.553, 8.902, 7.408], [0.977, 2.702, 12.269], [1.719, 0.686, 8.507], [8.228, 0.905, 11.97], [7.835, 6.198, 11.83], [9.251, 10.266, 11.41], [4.633, 0.64, 9.978], [0.275, 0.199, 11.765], [2.967, 1.622, 5.938], [2.766, 3.223, 5.627], [8.082, 9.222, 8.905], [2.188, 3.916, 7.996], [7.867, 7.827, 9.717], [1.35, 1.376, 11.411], [8.873, 7.211, 5.379], [7.969, 4.474, 8.373], [9.904, 9.843, 5.367], [2.728, 4.519, 6.58], [9.683, 4.591, 12.295], [0.227, 0.651, 5.908], [0.451, 7.987, 6.748], [4.494, 1.259, 5.444], [7.33, 3.47, 12.05], [9.122, 10.122, 9.781], [8.382, 4.514, 9.911], [2.785, 8.328, 9.36], [1.329, 1.596, 9.786], [6.26, 8.142, 11.779], [8.563, 2.838, 5.985], [2.879, 1.169, 11.824], [8.208, 5.837, 5.955], [6.885, 1.923, 9.991], [2.876, 1.287, 7.532], [5.596, 1.452, 12.242], [8.455, 3.114, 7.598], [5.592, 3.574, 5.851], [1.404, 9.266, 17.036], [9.53, 8.482, 6.194], [0.432, 0.506, 7.523], [6.58, 5.996, 5.908], [1.726, 0.815, 5.246], [1.913, 7.621, 10.584], [4.114, 5.325, 6.842], [0.811, 6.047, 8.534], [7.326, 1.817, 5.569], [7.745, 7.719, 11.333], [4.253, 9.604, 12.196], [4.354, 0.619, 11.598], [4.701, 8.22, 11.511], [1.43, 6.865, 7.282], [7.022, 1.939, 11.616], [1.761, 5.754, 6.131], [8.272, 4.678, 11.521], [0.666, 4.178, 10.24], [8.563, 4.352, 5.299], [3.883, 6.919, 12.153], [5.712, 1.647, 7.683], [4.311, 8.249, 9.926], [5.797, 2.002, 6.112], [8.81, 8.783, 11.98], [2.737, 7.598, 7.913], [9.898, 2.016, 5.604], [9.1, 3.353, 22.717], [10.574, 10.352, 24.102], [5.699, 8.863, 20.216], [10.575, 3.352, 24.102], [2.736, 8.602, 22.999], [2.921, 8.879, 20.891], [1.369, 5.1, 24.47], [3.849, 6.852, 22.714], [10.305, 2.731, 16.467], [6.57, 6.854, 22.52], [9.428, 1.603, 24.53], [4.177, 5.102, 24.528], [9.098, 6.855, 22.718], [3.256, 0.898, 14.616], [4.585, 3.304, 20.475], [1.959, 8.758, 19.103], [1.369, 8.603, 24.472], [2.522, 6.916, 18.757], [6.569, 10.352, 22.521], [4.403, 10.27, 20.574], [3.309, 4.878, 20.87], [9.649, 6.815, 20.649], [1.323, 3.351, 22.514], [6.617, 1.602, 24.477], [3.851, 3.352, 22.714], [9.429, 8.604, 24.531], [5.323, 3.351, 24.104], [3.219, 1.624, 20.823], [7.986, 1.603, 23.006], [4.176, 1.603, 24.527], [9.318, 5.026, 17.093], [11.293, 10.786, 19.428], [7.988, 5.103, 23.004], [6.242, 8.969, 17.326], [2.15, 5.007, 19.168], [9.7, 10.244, 20.47], [1.32, 10.351, 22.515], [6.287, 3.821, 19.437], [1.321, 6.853, 22.515], [9.43, 5.105, 24.53], [7.202, 8.517, 19.14], [7.984, 8.604, 23.007], [2.738, 5.1, 22.999], [1.008, 3.012, 19.618], [9.364, 6.453, 15.513], [2.229, 1.639, 18.833], [8.506, 5.07, 20.954], [5.32, 10.352, 24.105], [10.736, 8.425, 20.094], [6.765, 1.699, 17.272], [10.926, 5.358, 20.201], [7.594, 5.022, 18.372], [2.737, 1.602, 22.998], [10.574, 6.853, 24.102], [8.401, 8.602, 20.938], [6.618, 5.101, 24.474], [2.526, 1.621, 16.862], [5.321, 6.851, 24.104], [6.572, 3.351, 22.52], [7.359, 1.832, 19.15], [8.447, 6.833, 19.055], [8.217, 10.357, 19.064], [4.176, 8.602, 24.526], [3.428, 10.3, 18.788], [1.368, 1.603, 24.47], [5.718, 1.409, 20.202], [10.727, 7.101, 17.008], [8.81, 1.64, 20.869], [9.876, 3.522, 20.586], [3.848, 10.352, 22.715], [9.097, 10.353, 22.718], [6.616, 8.602, 24.479], [6.78, 4.364, 15.113], [8.048, 5.036, 14.605], [3.916, 9.56, 15.98], [1.339, 4.566, 17.361], [6.676, 4.559, 16.651], [6.176, 6.71, 18.119], [6.037, 0.378, 15.229], [5.066, 7.298, 15.843], [10.761, 4.987, 15.18], [6.134, 1.701, 15.858], [7.614, 7.253, 16.164], [3.19, 2.075, 15.528], [2.697, 3.371, 15.008], [4.732, 2.386, 16.08], [1.71, 5.413, 12.34], [6.218, 7.513, 16.766], [3.512, 3.351, 18.824], [3.35, 5.612, 14.774], [10.372, 8.224, 14.984], [8.729, 3.34, 18.954], [10.608, 4.161, 16.511], [0.977, 8.104, 16.098], [5.546, 4.732, 14.38], [2.269, 7.668, 15.42], [6.976, 2.746, 15.001]]}, "run_times": ["melt and quench of 2 cells with the learned potential PET-MAD, 64 runs (169 atoms): 3,320 to 8,867 s each on 4 vCPUs (AMD EPYC).", "r²SCAN relaxation, 127 runs (169 atoms): 142 to 1,340 s each on 16 vCPUs (AMD EPYC, Intel Xeon).", "HSE06 single point, 4 runs (169 atoms): 420 to 1,516 s each on 16 vCPUs (AMD EPYC, Intel Xeon)."]}